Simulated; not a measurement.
{"material": "an amorphous solid of 25.7% As, 4.3% Ge, 11.4% Pb, 58.6% Se by atoms", "nominal_atomic_percent": {"As": 25.71, "Ge": 4.29, "Pb": 11.43, "Se": 58.57}, "how_its_cells_were_made": "The learned potential PET-MAD-S 1.6 cooled 6 melts of about 101 atoms (starting temperature 1100 to 1300 K) at 9 to 9.9 K/ps, under 1 GPa and with its pressure corrected to DFT's, to 45% of their starting temperature, and then to 300 K in a few ps. VASP, in r²SCAN+rVV10 without spin, then relaxed each glass's atoms and volume at 0 K. The melts were cooled under a load, which was chosen to bring six trial glasses near their measured densities. So fast a quench leaves more disorder than a real glass has, and the composition may really crystallise or unmix.", "cell": "Number 1 of 6. One cell's values scatter about the glass's.", "atoms_in_the_cell": {"As": 26, "Ge": 4, "Pb": 12, "Se": 59}, "structure": {"method": "A learned potential's quench, last relaxed in r²SCAN+rVV10 by our DFT code.", "cubic_cell_side_angstrom": 14.213, "positions_angstrom": {"As": [[7.73, 14.08, 1.58], [6.45, 14.02, 10.02], [6.44, 9.95, 12.27], [2.78, 1.94, 5.01], [13.73, 11.23, 0.56], [5.3, 7.68, 4.27], [5.1, 2.35, 14.07], [6.49, 12.02, 0.76], [7.71, 12.54, 8.43], [9.03, 9.35, 5.16], [8.18, 1.39, 9.12], [11.95, 7.37, 3.59], [9.14, 11.73, 10.21], [9.22, 0.01, 7.32], [1.85, 3.03, 8.41], [8.17, 4.81, 9.95], [1.04, 6.78, 9.75], [7.58, 10.48, 2.35], [12.61, 5.26, 6.34], [12.21, 1.73, 5.56], [12.81, 11.89, 10.02], [5.02, 4.21, 2.95], [7.67, 6.96, 7.1], [13.43, 4.45, 13.52], [11.18, 4.48, 11.09], [12.87, 1.26, 11.13]], "Ge": [[0.23, 12.01, 4.19], [2.42, 2.24, 11.96], [9.11, 7.63, 0.52], [2.78, 10.35, 13.05]], "Pb": [[10.97, 13.24, 3.34], [8.85, 3.25, 4.86], [0.95, 9.52, 7.17], [5.54, 6.67, 13.16], [3.21, 11.82, 2.26], [0.87, 2.52, 1.69], [11.2, 9.29, 12.12], [1.72, 7.3, 2.18], [3.91, 6.21, 7.25], [6.06, 12.42, 5.79], [0.66, 13.75, 7.27], [8.59, 3.73, 13.33]], "Se": [[1.48, 12.26, 13.84], [13.83, 3.47, 5.17], [10.99, 1.9, 3.49], [7.93, 11.61, 13.13], [7.72, 9.73, 10.22], [7.02, 8.3, 1.45], [13.76, 5.16, 1.55], [7.58, 0.74, 5.75], [3.63, 9.09, 0.58], [3.95, 11.84, 8.25], [9.91, 13.65, 0.76], [13.78, 13.68, 2.69], [13.85, 8.96, 13.62], [13.2, 1.17, 14.03], [11.6, 2.89, 14.09], [13.15, 3.45, 10.12], [12.43, 14.1, 9.01], [7.21, 1.04, 13.76], [5.54, 10.63, 3.61], [1.15, 5.29, 7.72], [0.98, 0.67, 10.87], [11.92, 12.1, 12.19], [5.93, 8.53, 6.51], [2.74, 4.04, 3.76], [9.97, 5.71, 1.65], [6.7, 6.61, 9.3], [0.18, 10.07, 2.68], [4.8, 0.98, 4.08], [3.31, 3.66, 10.19], [13.1, 11.85, 6.13], [2.34, 3.75, 13.74], [4.33, 6.03, 1.57], [1.71, 11.76, 9.06], [13.89, 7.03, 5.0], [10.82, 3.03, 7.01], [3.83, 2.79, 6.99], [10.7, 5.8, 4.95], [9.52, 1.64, 10.93], [2.93, 8.16, 9.12], [9.4, 8.58, 7.46], [10.3, 5.76, 9.23], [13.42, 8.07, 8.96], [12.31, 6.26, 12.31], [3.87, 0.48, 1.97], [6.0, 5.33, 4.88], [11.28, 9.57, 4.44], [8.83, 11.72, 5.42], [10.62, 9.38, 0.65], [1.07, 9.28, 11.77], [5.91, 3.9, 12.3], [7.31, 3.44, 8.16], [2.4, 12.13, 5.07], [4.54, 14.12, 8.46], [4.05, 0.69, 12.68], [8.4, 6.84, 12.63], [2.99, 7.77, 4.88], [8.01, 4.4, 1.83], [4.43, 11.25, 11.63], [10.94, 10.79, 8.89]]}}, "density": {"method": "The volume that VASP's r²SCAN+rVV10 gave after the learned potential's quench.", "known_error": "It was about 4% under the measured density in 32 chalcogenide glasses and films.", "g_per_cm3": 5.43}, "thermal_conductivity": {"method": "Calculated by the harmonic theory of Allen and Feldman, in r²SCAN+rVV10 without spin, by our plane-wave PAW DFT code. That relaxed the cell's atoms again at its volume, to 0.003 eV/Å, and found its force constants by perturbation theory, at 420 eV and Γ. They were interpolated to 4×4×4 wavevectors, with the long-ranged forces of the Born charges. A mode's diffusivity sums its couplings to the others by the heat flux, and we gave that sum's delta function a Gaussian's standard deviation of 0.35 meV, which is four spacings of the lower half of the modes. The modes have Bose–Einstein statistics, and the structure is frozen at every temperature. Anharmonicity, the long free paths of sound waves, any electrons' heat and a film's interfaces are left out.", "known_error": "It usually reads low, and it failed its check on changes. For about 35 chalcogenide glasses and films at room temperature, it gave a median of about 0.75 of the measured value, and 0.6 to 1.15 for eight in ten. Most bulk selenides read about 0.7, as did Ge₂Sb₂Te₅, the best-measured film, while one laboratory's films and two Te-rich glasses mostly read high. It followed the changes among bulk Ge–Ga–Se glasses, but among like tellurides it did worse than assuming none. Other temperatures are unchecked, and many such glasses soften or crystallise below 600 K.", "cautions": ["Some of these results are doubtful; see the notes after them."], "at_300_k_w_per_m_k": 0.163, "along_x_y_and_z_at_300_k_w_per_m_k": [0.155, 0.165, 0.168], "by_temperature_w_per_m_k": {"100 K": 0.148, "150 K": 0.156, "200 K": 0.16, "250 K": 0.162, "300 K": 0.163, "400 K": 0.164, "500 K": 0.164, "600 K": 0.164}, "notes_on_the_results": {"cautions": ["In this cell, some interpolated modes away from Γ are imaginary, and are left out."]}}, "dielectric_response": {"method": "Perturbation theory in r²SCAN+rVV10 by our DFT code, on one shifted k-point, with the ions' part from the harmonic modes at Γ. One soft mode can dominate that part in a cell.", "known_error": "These weren't checked against measurements, and defect levels in a quenched cell's gap can inflate them. In 99 chalcogenide cells the electronic constant was a median 6% above that of a method in VASP, and the static one 9%. In this cell, the program warned that the k-points may be too few for this response.", "electronic_dielectric_constant": 9.96, "static_dielectric_constant": 22.7, "mean_born_charges_e": {"As": 1.83, "Ge": 2.67, "Pb": 3.4, "Se": -1.68}}, "run_times": ["r²SCAN+rVV10 relaxation, perturbation theory with a field and Allen–Feldman sums in our DFT code (101 atoms): 3,955 s on 16 vCPUs (AMD EPYC)."]}